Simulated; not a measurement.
{"formula": "CuZn4Ga", "space_group": "I4/mcm", "property": "Bader charges", "method": {"name": "r²SCAN, with Bader's analysis of the density", "program": "our DFT code", "known_error": "In our tests on over 100 crystals, our DFT code's and VASP's mean charges of an element differed by 0.01 e in the median, and by about 0.3 e at most, in perchlorates, where our DFT code's match a calculation with all the electrons."}, "notes": ["A Bader charge is not an oxidation state: in a salt it's usually smaller, and in an alloy it also counts how the atoms share the space.", "Our own script averages the atoms' charges, and gives any maximum of the density on a bond between two like atoms of a non-metal or metalloid to those atoms.", "Electrons between the atoms, as in an electride, count as an atom's unless the density has a maximum there."], "structure": {"cell": {"a": 6.203, "c": 9.354}, "sites": [["Cu", "4a", 0, 0, 0.25], ["Zn", "16l", 0.1481, 0.6481, 0.1408], ["Ga", "4c", 0, 0, 0]], "relaxed_in": "r²SCAN", "starting_structure": "a calculated one from the Alexandria database"}, "values": {"mean_charges_e": {"Cu": -0.42, "Zn": 0.1, "Ga": 0.01}, "mean_basin_volumes_Å3": {"Cu": 13.5, "Zn": 15.1, "Ga": 15.9}}, "ground_state": {"method": "r²SCAN", "program": "our DFT code", "energy_above_hull_meV_per_atom": 60, "magnetic_order": "none"}, "notes_on_the_results": {"notes": ["The remaining notes are on the crystal's structure and ground state.", "The crystal's relaxation began in space group Fmmm with 12 atoms in the primitive cell, and ended within 0.03 Å of the higher symmetry of space group I4/mcm."]}, "run_times": {"this_property": ["Our DFT code, r²SCAN single point with Bader charges (12 atoms, 8×8×8 k-mesh): 13 s on 16 vCPUs (AMD EPYC)."]}}